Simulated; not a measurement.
{"formula": "Rb2SnAs2", "space_group": "Ibam", "property": "electronic permittivity and Born charges", "method": {"name": "HSE06 perturbation theory, with the ions held, on the structure from r²SCAN+rVV10", "program": "dft", "known_error": "In our tests of HSE06 on 19 crystals without moments, the electronic permittivity was typically 2% from the measured one, and at worst 35% too low."}, "notes": ["Those differ slightly, which adds to the error of any difference between the runs, and can by itself fail a check.", "The indices and the reflectance, at normal incidence, hold well below the gap and above the vibrations, and the polarisability is by Clausius and Mossotti's relation. A single permittivity is a mean over directions, and the single index and the reflectance follow from the mean electronic permittivity. The principal indices are listed lowest first, and the birefringence is their spread.", "Tensors have x along a and y in the plane of a and b, and a Born tensor is that of the atom at its site's listed position, with a row for each direction of the field.", "The structure's stability wasn't tested in HSE06.", "The values leave out spin–orbit coupling.", "The remaining notes are on the crystal's structure and ground state.", "The gap in r²SCAN+rVV10 is typically 20 to 30% too narrow, by our tests."], "caution": "Some of these results are doubtful; see the notes after them.", "values": {"electronic_permittivity": 5.72, "refractive_index": 2.39, "principal_refractive_indices": [2.186, 2.204, 2.745], "birefringence": 0.559, "reflectance_below_the_gap": 0.168, "electronic_polarisability_Å3_per_formula_unit": 26.2, "electronic_permittivity_tensor": [[4.78, 0, 0], [0, 4.86, 0], [0, 0, 7.54]], "born_charges_e": [{"site": "Rb", "mean": 1.22, "tensor": [[1.27, 0.32, 0], [0.13, 1.2, 0], [0, 0, 1.18]]}, {"site": "Sn", "mean": 1.99, "tensor": [[0.84, 0, 0], [0, 0.87, 0], [0, 0, 4.25]]}, {"site": "As", "mean": -2.21, "tensor": [[-1.69, -0.48, 0], [-0.52, -1.64, 0], [0, 0, -3.31]]}]}, "structure": {"cell": {"a": 7.422, "b": 14.014, "c": 6.904}, "sites": [["Rb", "8j", 0.1599, 0.3548, 0], ["Sn", "4a", 0, 0, 0.25], ["As", "8j", 0.1826, 0.104, 0]], "relaxed_in": "r²SCAN+rVV10", "starting_structure": "a measured one from the Crystallography Open Database"}, "ground_state": {"method": "r²SCAN+rVV10", "program": "dft", "energy_above_hull_meV_per_atom": 0, "magnetic_order": "none"}, "notes_on_the_results": {"notes": ["The field's k-mesh was a little too coarse. So HSE06's response is corrected by two thirds of the change that r²SCAN shows from that mesh to a converged one, since HSE06's electronic permittivity changed by about that share in our tests. Uncorrected, the mean electronic permittivity is 5.63.", "Where the gap without exact exchange is narrow or closed, as it is here, HSE06's electronic permittivity can be far off."]}, "run_times": {"this_property": ["HSE06 single point (10 atoms, 32 k-points): 17 s on 16 vCPUs (AMD EPYC).", "HSE06 DFPT permittivity and Born charges with their ground state (10 atoms, 32 k-points): 20 min on 32 vCPUs (AMD EPYC).", "r²SCAN DFPT permittivity and Born charges with their ground state (10 atoms, 32 k-points): 1.7 min on 16 vCPUs (AMD EPYC).", "r²SCAN DFPT permittivity and Born charges with their ground state (10 atoms, 72 k-points, further k-points of its own for the field's response): 3.4 min on 4 vCPUs (Intel Xeon 6975P-C).", "Together these used 12 vCPU-hours."]}}